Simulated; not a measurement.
{"formula": "Sr4Mg3Zn2", "space_group": "C2/m", "property": "orbital make-up of the electronic states", "method": {"name": "r²SCAN, with Löwdin's projections of the states", "program": "our DFT code", "known_error": "In our tests on 61 crystals, our DFT code and VASP agreed within 0.05 eV on a centre and 1 point on a share nine times in ten, but another choice of orbitals often changes a share by 10 to 60% of itself, and typically moves a centre by 0.1 eV, or by 0.3 for an early metal's d and 0.7 for a metal's p."}, "notes": ["Our DFT code projects the states on free atoms' orbitals, made orthogonal by Löwdin's method, and our own script averages over energy, so counts and shares are approximate.", "A shell's centre is the mean energy of the middle 80% of its filled states, over all its element's atoms, and its marks are the means around their 10% and 90% points. Its count includes its share of the bonds, so a formally empty shell has one too.", "In our tests against measurement (in arXiv:1505.05245 and arXiv:2007.11150), r²SCAN put the d states of Zn and Cd 1.6 to 3.2 eV too high.", "Energies are from the Fermi level, and states are counted down to −17 eV. A shell may have gaps between its marks, so its centre is a mean and needn't be a level. Weight in a distant band can pull a mark far out, and the centre too.", "Densities of states are of both spins, and are converged to about 5%, except beside narrow peaks and in dips. Those at the Fermi level are averaged over about 0.1 eV, so beside a steep edge they take in its tail.", "The rest of the states lies in shells that aren't named, such as most elements' outer s, or in no orbital, as between the atoms. Most metals' empty p shells aren't projected on, so their neighbours' counts and shares take in part of that weight.", "The empty d shell of Sr is projected on for the shares, and not for the counts.", "The d shell of Sr is wide enough to take in part of the neighbours' states, so its weight at the Fermi level can be too high."], "values": {"filled_shells": {"Zn 3d": {"electrons_per_atom": 10.0, "centre_eV": -7.24, "lower_mark_eV": -7.3, "upper_mark_eV": -7.2}}, "states_at_the_fermi_level_per_eV_per_atom": 0.71, "mean_states_per_eV_per_atom_in_ranges_from_the_fermi_level": {"−1.5 to 0 eV": 0.57, "−0.3 to 0 eV": 0.8, "0 to 0.3 eV": 0.68, "0 to 1.5 eV": 0.72}, "shares_at_the_fermi_level_percent": {"Sr 4d": 62, "the rest": 38}, "states_at_the_fermi_level_per_eV_per_atom_of_its_element": {"Sr 4d": 0.99, "Zn 3d": 0.005}}, "structure": {"cell": {"a": 17.701, "b": 4.459, "c": 8.001, "beta": 107.97}, "sites": [["Sr", "4i", 0.2338, 0, 0.1961], ["Sr", "4i", 0.4218, 0, 0.6379], ["Mg", "2a", 0, 0, 0], ["Mg", "4i", 0.0921, 0, 0.7277], ["Zn", "4i", 0.3991, 0, 0.0448]], "relaxed_in": "r²SCAN", "starting_structure": "a calculated one from the Alexandria database"}, "ground_state": {"method": "r²SCAN", "program": "our DFT code", "energy_above_hull_meV_per_atom": 50, "magnetic_order": "none"}, "notes_on_the_results": {"notes": ["Within 1.5 eV of the Fermi level the density of states, per eV and atom and averaged over about 0.1 eV, is highest (0.98) at +0.40 eV. Within 1.5 eV of the Fermi level it is lowest (0.35) at −1.25 eV."]}, "run_times": {"this_property": ["Our DFT code, r²SCAN single point with density of states, 2 runs (9 atoms, 320 k-points, 2,025-point k-mesh for the density of states): 55 s each on 16 vCPUs (AMD EPYC).", "Of these, the runs added for the analysis of the shells (methods run: r²SCAN) used 15 vCPU-minutes.", "Of these, the runs added for the analysis of the Fermi level (methods run: r²SCAN) used 15 vCPU-minutes.", "A calculation may also rest on runs that weren't added for it."]}}